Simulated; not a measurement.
{"formula": "LiTlBiCl5", "space_group": "C2/c", "property": "orbital make-up of the electronic states", "method": {"name": "r²SCAN+rVV10, with Löwdin's projections of the states", "program": "our DFT code", "known_error": "In our tests on 61 crystals, our DFT code and VASP agreed within 0.05 eV on a centre and 1 point on a share nine times in ten, but another choice of orbitals often changes a share by 10 to 60% of itself, and typically moves a centre by 0.1 eV, or by 0.3 for an early metal's d and 0.7 for a metal's p."}, "notes": ["Our DFT code projects the states on free atoms' orbitals, made orthogonal by Löwdin's method, and our own script averages over energy, so counts and shares are approximate.", "A shell's centre is the mean energy of the middle 80% of its filled states, over all its element's atoms, and its marks are the means around their 10% and 90% points. Its count includes its share of the bonds, so a formally empty shell has one too.", "Energies are from the valence-band top, and states are counted down to −17 eV. A shell may have gaps between its marks, so its centre is a mean and needn't be a level. Weight in a distant band can pull a mark far out, and the centre too.", "The shares of the highest filled and the lowest empty state are means over any states that are degenerate with them. Those within 0.3 eV can differ, since a flatter band nearby can outweigh that state.", "The rest of the states lies in shells that aren't named, such as most elements' outer s, or in no orbital, as between the atoms. Most metals' empty p shells aren't projected on, so their neighbours' counts and shares take in part of that weight.", "These states are calculated without spin–orbit coupling, which would split Bi 6p and Tl 6p.", "The remaining notes are on the crystal's structure and ground state.", "Without spin–orbit coupling, the gap in r²SCAN+rVV10 of a compound of Pb, Bi or Po can be far wider than the real one, as it is in PbTe and Bi₂Te₃.", "With spin–orbit coupling a gap in r²SCAN+rVV10 is usually too narrow, so it needn't be nearer the real one than the gap without."], "structure": {"cell": {"a": 8.53, "b": 11.978, "c": 9.698, "beta": 110.66}, "sites": [["Li", "4e", 0, 0.3124, 0.25], ["Tl", "4e", 0, 0.6339, 0.25], ["Bi", "4a", 0, 0, 0], ["Cl", "4e", 0, 0.9007, 0.25], ["Cl", "8f", 0.1215, 0.201, 0.1176], ["Cl", "8f", 0.1821, 0.4262, 0.449]], "relaxed_in": "r²SCAN+rVV10", "starting_structure": "a calculated one from the Alexandria database"}, "values": {"filled_shells": {"Tl 6s": {"electrons_per_atom": 2.0, "centre_eV": -2.64, "lower_mark_eV": -4.0, "upper_mark_eV": -0.1}, "Tl 6p": {"electrons_per_atom": 0.7, "centre_eV": null, "lower_mark_eV": null, "upper_mark_eV": -1.2}, "Bi 6s": {"electrons_per_atom": 2.0, "centre_eV": -8.88, "lower_mark_eV": -12.9, "upper_mark_eV": -1.3}, "Bi 6p": {"electrons_per_atom": 1.8, "centre_eV": null, "lower_mark_eV": null, "upper_mark_eV": -2.7}, "Cl 3p": {"electrons_per_atom": 5.5, "centre_eV": -1.7, "lower_mark_eV": -3.5, "upper_mark_eV": -0.6}}, "shares_within_0.3_eV_of_the_valence_band_top_percent": {"Cl 3p": 72, "Tl 6s": 21, "Bi 6s": 6, "the rest": 1}, "shares_within_0.3_eV_of_the_conduction_band_bottom_percent": {"Bi 6p": 65, "Cl 3p": 16, "Tl 6p": 6, "the rest": 13}, "shares_of_the_highest_filled_state_percent": {"Cl 3p": 66, "Tl 6s": 32, "Bi 6s": 1, "the rest": 1}, "shares_of_the_lowest_empty_state_percent": {"Bi 6p": 65, "Cl 3p": 13, "Tl 6p": 9, "the rest": 13}}, "ground_state": {"method": "r²SCAN+rVV10", "program": "our DFT code", "energy_above_hull_meV_per_atom": 51, "magnetic_order": "none"}, "notes_on_the_results": {"notes": ["Part of Tl 6p lies far down, among the s bands, which pull its lower mark down to −14.2 eV, and can pull its centre too, which comes out at −4.51 eV, so neither is given as a value.", "Part of Bi 6p lies far down, among the s bands, which pull its lower mark down to −14.1 eV, and can pull its centre too, which comes out at −4.69 eV, so neither is given as a value."]}, "run_times": {"this_property": ["Our DFT code, r²SCAN+rVV10 single point with density of states (16 atoms, 48 k-points, 486-point k-mesh for the density of states): 43 s on 16 vCPUs (Intel Xeon)."]}}